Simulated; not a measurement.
{"material": "amorphous Zr₅₃Cu₃₅Ti₁₂", "family": "amorphous metals", "design": {"base": "Zr", "second": "Ti", "second_percent": 12, "third": "Cu", "third_percent": 35, "fourth": null, "fourth_percent": 0}, "nominal_atomic_percent": {"Cu": 35.0, "Ti": 12.0, "Zr": 53.0}, "method": "One cell of this glass, which learned potentials quenched from the melt and DFT then relaxed. One cell's values scatter about the glass's. So fast a quench leaves more disorder than a real glass has, and the composition may really crystallise or unmix. VASP then calculated the cells in r²SCAN at one k-point, without spin. A cell counts as relaxed if no force is over 0.15 eV/Å. For the moduli, our DFT code relaxed the atoms of this cell further, to a tolerance of 0.01 eV/Å, in r²SCAN at one k-point, at VASP's volume and with spin treated as in VASP. No atom moved by more than 0.05 Å. Our DFT code then relaxed the atoms again under each of six strains, at ±1%. A cell gives no moduli if an atom then moves by over 0.15 Å. One k-point is coarse for a metal, so a finer mesh could move the moduli either way. The moduli are Voigt's averages, an upper bound. Neighbours are counted within the mean of their solid-angle shells, and their means are over the atoms. The mean bond length averages each kind of bond's median. The formation energy is from the elements' crystals and molecules, whose runs had their own cutoff and k-meshes, with no correction.", "check_against_measurements": {"summary": "Against measurements on amorphous metals, this method's mean error, and its root-mean-square error in a change, were: density 3% high and 9% (31 cases); Young's modulus 9% low and 17% (58 cases, and 2 with no value). Over amorphous materials of all sorts, they were 1% high and 2% for 50 bond lengths, and 1% high and 13% for 53 coordination numbers. No formation energy or thermal conductivity was compared. Magnetisations were compared almost only for alloys rich in Fe, Co and Ni. The spins start parallel, so a dilute alloy can keep a moment here and really be no ferromagnet, as Co₄₅Y₅₅ did, with 0.12 T. Moduli for which DFT relaxed the atoms under strain, as here, weren't compared with measurements. In those that were, a learned potential proposed how the atoms shift, which relaxes them less fully, and so gives stiffer values. So this record's method is probably further below measured moduli, on average, than that comparison shows.", "properties": {"density": {"bar": "missed, with an error in a change of 9%, against a bar of 5.5% and 80% for predicting no change", "least_change_taken_as_resolved": "10%"}, "Young's modulus": {"bar": "unchecked", "least_change_taken_as_resolved": "22%"}}}, "atoms_in_the_cell": {"Cu": 36, "Ti": 12, "Zr": 54}, "density_g_per_cm3": 6.872, "youngs_modulus_gpa": 60.156, "mean_coordination": 12.255, "mean_bond_length_angstrom": 2.965, "formation_energy_ev_per_atom": 0.004, "bulk_modulus_gpa": 109.396, "shear_modulus_gpa": 21.357, "failures": [], "structure_from_the_learned_potential": {"cubic_cell_side_angstrom": 12.37, "positions_angstrom": {"Cu": [[2.929, 4.056, 7.51], [2.915, 11.547, 11.397], [6.657, 5.69, 2.218], [7.457, 0.839, 4.853], [1.409, 6.463, 4.381], [11.931, 8.731, 10.36], [4.892, 4.124, 3.177], [2.449, 2.787, 9.491], [1.789, 0.06, 9.227], [12.318, 9.2, 7.931], [6.871, 8.824, 9.949], [0.797, 6.225, 11.211], [0.52, 12.011, 3.901], [6.403, 10.179, 7.665], [3.054, 7.176, 11.165], [7.293, 7.95, 6.649], [5.046, 2.807, 8.737], [5.548, 11.031, 9.893], [12.116, 10.362, 2.205], [9.227, 12.152, 11.667], [2.367, 1.273, 4.072], [5.475, 6.79, 10.55], [9.394, 8.561, 10.312], [5.477, 11.762, 5.543], [3.4, 7.926, 1.211], [8.805, 5.919, 3.657], [10.599, 3.842, 8.145], [0.523, 11.103, 11.986], [5.816, 7.834, 1.123], [6.872, 11.202, 3.277], [3.832, 4.836, 10.159], [11.22, 1.88, 10.924], [2.045, 4.194, 11.736], [0.484, 2.027, 2.577], [0.178, 4.119, 9.932], [9.008, 7.721, 1.728]], "Ti": [[9.426, 8.012, 4.906], [9.329, 10.051, 2.827], [4.112, 0.672, 9.683], [6.516, 5.904, 5.346], [11.978, 7.234, 5.949], [6.213, 2.908, 1.096], [3.873, 11.064, 7.573], [9.24, 1.42, 9.193], [0.385, 4.649, 6.728], [3.016, 11.331, 4.831], [7.913, 0.531, 1.897], [4.247, 2.636, 11.534]], "Zr": [[1.131, 8.663, 0.309], [7.672, 3.704, 7.908], [9.669, 5.477, 6.227], [1.976, 9.745, 9.649], [10.424, 9.74, 0.098], [5.344, 5.438, 8.077], [4.288, 6.75, 3.332], [0.017, 1.994, 5.293], [4.546, 8.31, 8.505], [1.884, 8.965, 3.468], [7.45, 3.498, 3.848], [9.796, 8.922, 7.649], [10.046, 0.081, 4.113], [0.844, 11.597, 6.833], [7.737, 7.088, 11.886], [6.688, 0.71, 7.59], [3.474, 6.217, 6.08], [1.578, 5.887, 1.684], [9.413, 2.349, 6.136], [2.377, 3.92, 4.467], [11.249, 0.358, 1.141], [1.373, 1.437, 11.602], [8.013, 10.49, 5.525], [10.06, 2.571, 2.933], [7.063, 8.205, 3.401], [2.972, 1.453, 6.88], [9.062, 4.911, 1.245], [4.545, 5.432, 0.404], [9.771, 4.433, 10.562], [6.778, 1.181, 10.749], [11.914, 3.75, 0.63], [8.055, 6.533, 8.865], [11.356, 11.492, 9.838], [11.491, 9.914, 4.921], [6.685, 4.256, 10.797], [11.308, 6.529, 8.821], [1.974, 6.417, 8.806], [11.671, 4.824, 3.833], [12.31, 1.851, 8.392], [8.251, 11.014, 9.482], [5.077, 1.06, 3.477], [5.101, 0.086, 0.508], [7.38, 10.261, 0.349], [4.672, 10.103, 2.463], [2.965, 2.767, 1.712], [4.583, 9.344, 11.647], [5.294, 3.225, 5.83], [2.191, 11.902, 1.759], [2.222, 8.857, 6.608], [11.453, 7.669, 2.723], [9.037, 2.284, 0.02], [10.142, 12.046, 7.177], [5.011, 9.016, 5.455], [10.898, 6.763, 12.136]]}}, "structure_relaxed_by_dft": {"cubic_cell_side_angstrom": 12.346, "positions_angstrom": {"Cu": [[2.845, 4.032, 7.539], [3.012, 11.6, 11.36], [6.645, 5.631, 2.229], [7.42, 0.86, 4.756], [1.374, 6.462, 4.342], [11.885, 8.775, 10.279], [4.846, 4.072, 3.113], [2.48, 2.802, 9.524], [1.835, 0.105, 9.189], [0.127, 9.051, 7.911], [6.79, 8.855, 10.094], [0.808, 6.154, 11.24], [0.535, 11.97, 3.84], [6.484, 10.089, 7.664], [3.034, 7.174, 11.148], [7.463, 7.97, 6.512], [5.032, 2.861, 8.718], [5.444, 10.98, 9.827], [12.114, 10.323, 2.197], [9.07, 12.014, 11.779], [2.317, 1.284, 4.032], [5.407, 6.779, 10.52], [9.33, 8.55, 10.308], [5.507, 11.643, 5.416], [3.381, 7.904, 1.261], [8.82, 5.897, 3.652], [10.556, 3.732, 8.138], [0.608, 11.018, 11.954], [5.817, 7.775, 1.164], [6.969, 11.155, 3.255], [3.724, 4.858, 10.159], [11.226, 2.091, 10.803], [1.997, 4.116, 11.746], [0.38, 2.018, 2.634], [0.164, 4.177, 9.881], [8.977, 7.684, 1.663]], "Ti": [[9.52, 7.954, 4.968], [9.388, 9.981, 2.854], [4.132, 0.748, 9.6], [6.46, 5.884, 5.399], [12.096, 7.198, 6.069], [6.283, 2.945, 1.088], [3.956, 11.098, 7.499], [9.18, 1.492, 9.163], [0.379, 4.635, 6.757], [2.967, 11.356, 4.779], [7.862, 0.606, 1.878], [4.223, 2.59, 11.612]], "Zr": [[1.076, 8.573, 0.295], [7.614, 3.775, 7.869], [9.731, 5.369, 6.142], [2.022, 9.824, 9.628], [10.41, 9.744, 0.062], [5.22, 5.481, 8.034], [4.297, 6.689, 3.392], [12.316, 1.927, 5.348], [4.53, 8.335, 8.519], [1.906, 8.905, 3.405], [7.384, 3.507, 3.85], [9.931, 9.091, 7.685], [10.027, 0.063, 4.016], [0.834, 11.534, 6.852], [7.661, 6.953, 11.824], [6.632, 0.704, 7.535], [3.265, 6.199, 6.111], [1.567, 5.868, 1.696], [9.327, 2.31, 6.115], [2.367, 3.919, 4.466], [11.323, 0.322, 1.102], [1.34, 1.399, 11.561], [8.102, 10.506, 5.564], [9.957, 2.568, 2.923], [7.115, 8.143, 3.423], [2.953, 1.46, 6.82], [9.037, 4.891, 1.248], [4.517, 5.388, 0.42], [9.683, 4.503, 10.514], [6.755, 1.216, 10.662], [11.859, 3.74, 0.642], [7.936, 6.716, 8.759], [11.305, 11.599, 9.932], [11.542, 9.867, 4.921], [6.574, 4.237, 10.718], [11.125, 6.493, 8.782], [1.839, 6.592, 8.792], [11.699, 4.742, 3.808], [0.027, 1.877, 8.393], [8.184, 10.995, 9.537], [5.016, 1.053, 3.398], [5.21, 0.041, 0.475], [7.367, 10.114, 0.459], [4.727, 10.092, 2.528], [2.83, 2.767, 1.748], [4.546, 9.323, 11.717], [5.229, 3.238, 5.849], [2.321, 11.806, 1.708], [2.365, 8.923, 6.501], [11.423, 7.625, 2.732], [9.07, 2.2, 12.267], [10.148, 12.114, 7.252], [5.132, 8.858, 5.487], [10.824, 6.772, 12.054]]}}, "run_times": ["tight r²SCAN relaxation in our DFT code, 6 runs (98 to 102 atoms): 33 to 169 s each on 16 vCPUs (AMD EPYC, Intel Xeon).", "r²SCAN relaxations in our DFT code at a strain of each sign, 17 runs (98 to 102 atoms): 70 to 278 s each on 16 vCPUs (AMD EPYC, Intel Xeon)."]}